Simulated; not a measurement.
{"formula": "Mg3Pt12Sb", "space_group": "P4/mmm", "property": "Bader charges", "method": {"name": "r²SCAN, with Bader's analysis of the density", "program": "our DFT code", "known_error": "In our tests on over 100 crystals, our DFT code's and VASP's mean charges of an element differed by 0.01 e in the median, and by about 0.3 e at most, in perchlorates, where our DFT code's match a calculation with all the electrons."}, "notes": ["Sites are numbered by element in the order of the structure's list, and are given only where an element's atoms differ by 0.05 e or more.", "A Bader charge is not an oxidation state: in a salt it's usually smaller, and in an alloy it also counts how the atoms share the space.", "Our own script averages the atoms' charges, and gives any maximum of the density on a bond between two like atoms of a non-metal or metalloid to those atoms.", "Electrons between the atoms, as in an electride, count as an atom's unless the density has a maximum there.", "The values leave out spin–orbit coupling."], "values": {"mean_charges_e": {"Mg": 1.66, "Pt": -0.5, "Sb": 1.06}, "charges_of_unlike_sites_e": {"Pt1": -0.54, "Pt2": -0.43, "Pt3": -0.52, "Pt4": -0.56, "Pt5": -0.45}, "mean_basin_volumes_Å3": {"Mg": 4.9, "Pt": 18.2, "Sb": 14.9}}, "structure": {"cell": {"a": 3.945, "c": 15.935}, "sites": [["Mg", "1a", 0, 0, 0], ["Mg", "2g", 0, 0, 0.2439], ["Pt", "1c", 0.5, 0.5, 0], ["Pt", "1d", 0.5, 0.5, 0.5], ["Pt", "2h", 0.5, 0.5, 0.2458], ["Pt", "4i", 0, 0.5, 0.1225], ["Pt", "4i", 0, 0.5, 0.3682], ["Sb", "1b", 0, 0, 0.5]], "relaxed_in": "r²SCAN", "starting_structure": "a calculated one from the Alexandria database"}, "ground_state": {"method": "r²SCAN", "program": "our DFT code", "energy_above_hull_meV_per_atom": 20, "magnetic_order": "none"}, "run_times": {"this_property": ["Our DFT code, r²SCAN single point with Bader charges (16 atoms, 864 k-points): 18 s on 16 vCPUs (AMD EPYC)."]}}